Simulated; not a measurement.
{"formula": "CeIr2Ge2", "space_group": "P4/nmm", "property": "a calculation that gave no result", "of": {"calculation": "magnetocrystalline anisotropy", "settings": {"functional": "r2SCAN", "self-consistent": false}}, "method": {"name": "magnetocrystalline anisotropy, for the crystal as relaxed in r²SCAN", "program": "dft"}, "notes": ["The remaining notes are on the crystal's structure and ground state.", "r²SCAN leaves the 4f electron of trivalent Ce at the Fermi level, which can make an insulator a metal. A partly filled 4f shell has several states in r²SCAN, and a calculation can end in one that is up to 0.1 eV per atom above the lowest.", "r²SCAN can give a metal moments that are too large, or that the real one lacks, and can choose the wrong order."], "caution": "The crystal's structure or ground state is in some doubt; see the notes after the results.", "structure": {"origin_choice": 2, "cell": {"a": 4.255, "c": 10.076}, "sites": [["Ce", "2c", 0.25, 0.25, 0.2556], ["Ir", "2a", 0.75, 0.25, 0], ["Ir", "2c", 0.25, 0.25, 0.6278], ["Ge", "2b", 0.75, 0.25, 0.5], ["Ge", "2c", 0.25, 0.25, 0.8693]], "relaxed_in": "r²SCAN", "starting_structure": "a measured one from the Crystallography Open Database"}, "ground_state": {"method": "r²SCAN", "program": "dft", "energy_above_hull_meV_per_atom": 0, "magnetic_order": "ferromagnetic", "kind_of_order_is_decided_in_this_method": false}, "notes_on_the_results": {"notes": ["The anisotropy is not settled, since the spins' response to spin–orbit coupling could not be solved.", "The remaining notes are on the crystal's structure and ground state.", "Learned potentials relaxed some other structures of this formula and put them higher, and DFT didn't calculate them, so one may still be lower.", "The magnetic order is undecided, since the lowest states are too close to rank with confidence."]}, "run_times": {"this_calculation": ["r²SCAN single point with force-theorem magnetic anisotropy, stopped by an error (10 atoms, 216 k-points, spin-polarised): 55 s on 16 vCPUs (AMD EPYC)."]}}